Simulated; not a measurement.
{"material": "amorphous SiO₂/largely crystalline HfO₂ with an oxide layer of 50% Sn and 50% Zr", "family": "dipole layers between amorphous silica and largely crystalline hafnia", "design": {"dopant": "Zr", "codopant": "Sn", "share": 50}, "added_cations_1e14_per_cm2": {"Sn": 3.63, "Zr": 3.63}, "method": "Learned potentials made this structure. NEP89 quenched the two films, and PET-MAD relaxed them, and then, with every mass set to 25 u, melted the middle of the stack at 5000 K, held it at 3200 K for 4.5 ps, cooled it to 1400 K in 9 ps and then to 100 K, and relaxed it. r²SCAN at 500 eV (PAW, Γ point, dipole correction) then relaxed it for up to 12 steps, towards 0.12 eV/Å. Atoms tagged 0 stayed where the potentials put them, and those tagged 2 moved as one body. The undoped stacks' and crystalline oxides' values were calculated beforehand in the DFT code, with the same PAW files. A threshold shift is the vacuum step of a blank, which is the same stack with a layer of HfO₂, less this stack's.", "check_against_measurements": "This method missed its check: for six elements, differences between mean shifts were 0.32 V off, where 0.25 was allowed and predicting no change gives 0.44. That supports a large change's direction, and not its size. The other quantities are unchecked. No measured shift was compared for Sn. No measured shift was compared for Zr.", "limits": "There is no silicon channel, gate metal or fixed charge, and the layer was put at the interface by hand. The potentials have no explicit long-range electrostatics. PET-MAD's energies favour large dipoles more than r²SCAN's do, so it probably exaggerates differences between layers. The slab's free faces can set its gap. The melt's height is fixed by an assumed volume for each oxide, which the added thickness mostly repeats.", "note": "This is one small glass. Its step scatters from glass to glass by 0.6 to 1.2 V, depending on the layer, so only the mean of many is a prediction. A state's shares are as the DFT code divides it among the atoms, and another division would give other shares.", "zero_of_the_shifts": "The blank only adds HfO₂ to HfO₂, which should shift nothing, yet its vacuum step lies 0.26 ± 0.05 V from that of the stack with no layer, for an unknown cause. So the zero of these shifts is unsure by about that much, and those from the blank were mostly more negative than the measured ones. This layer's mean shift is negative from the blank and positive from the stack with no layer, so the calculation doesn't show which way it moves a threshold.", "threshold_shift_of_all_cells_V": {"mean": -0.092, "standard_error": 0.066, "cells": 121, "mean_from_the_stack_with_no_layer": 0.193}, "r2SCAN": {"vacuum_step_hafnia_less_silica_eV": -1.96, "slab_gap_eV": 2.737, "highest_filled_state_shares": {"O": 0.96, "Si": 0.0, "Hf": 0.02, "Zr": 0.0, "Sn": 0.01}, "lowest_empty_state_shares": {"O": 0.53, "Si": 0.01, "Hf": 0.03, "Zr": 0.02, "Sn": 0.41}, "threshold_shift_V": 0.933, "largest_force_left_eV_per_angstrom": 0.06, "dopants": {"Sn": {"effective_coordination_number": 4.57, "oxygen_bond_angstrom": 2.005, "share_of_its_oxygens_on_Si": 0.29, "share_of_its_oxygens_on_Hf": 0.47}, "Zr": {"effective_coordination_number": 4.66, "oxygen_bond_angstrom": 2.044, "share_of_its_oxygens_on_Si": 0.35, "share_of_its_oxygens_on_Hf": 0.55}}, "Si_O_Si_bridges": 42, "oxygens_on_one_Si": 12, "O_O_bonds": 0}, "structure_from_the_learned_potentials": {"cell_angstrom": [10.5, 10.5, 29.0], "elements": "O Si O Si O O O O O O Si O Si O O O O Si O Si O O O Si O O Si O O O O Si Si Si O O Si O Si O O O O O O O Si Si Si O Si O Si Si O Si O O O O Si O Si Si O O O O O O Si O O Hf O O O O O O O Hf O O Hf O O Hf Hf Hf Hf O O O O O Hf O O O O O Hf O Hf Hf Hf O Hf O Hf Hf O O O Hf O Hf Hf O O O O Hf O O O O O O Hf O O Hf O O Hf O O Hf Hf O O O O Zr Sn O O Sn O Sn O O Zr O Sn O O O O O O O O Zr O Zr", "tags": "100011000101101101011011100110011111000111001110001001111000010000000100112112122211122211122211212112212121122112112112212212222112221121122211111111111111111111111111", "positions_angstrom": [[1.592, 3.35, 9.979], [8.499, 0.38, 6.307], [6.005, 5.307, 7.9], [9.253, 5.872, 6.842], [4.369, 2.504, 14.339], [6.482, 4.048, 10.182], [2.183, 1.842, 8.088], [8.112, 10.235, 7.751], [0.698, 2.908, 6.168], [6.242, 9.257, 9.545], [9.8, 2.844, 7.015], [9.4, 7.28, 10.822], [1.028, 2.005, 9.222], [5.594, 0.103, 7.281], [3.654, 2.557, 11.446], [8.191, 2.853, 11.429], [1.512, 9.627, 7.757], [6.31, 8.034, 10.616], [10.091, 1.973, 8.351], [8.643, 6.53, 9.597], [4.153, 3.952, 9.244], [7.318, 10.379, 5.295], [6.992, 1.198, 9.44], [3.114, 3.386, 14.918], [7.241, 8.163, 11.96], [7.854, 5.862, 6.01], [1.434, 7.113, 5.993], [1.758, 2.745, 14.313], [2.784, 8.544, 9.721], [1.994, 0.681, 5.728], [9.397, 4.352, 7.381], [0.42, 3.282, 13.501], [10.434, 0.703, 11.696], [3.115, 3.768, 10.457], [0.068, 2.097, 12.486], [4.804, 7.758, 11.119], [5.011, 2.874, 6.092], [5.503, 6.865, 5.792], [4.252, 7.87, 5.8], [7.05, 6.859, 9.774], [0.45, 10.019, 12.655], [0.839, 0.846, 10.336], [9.069, 6.907, 8.106], [4.816, 9.271, 5.084], [9.401, 7.491, 13.458], [2.973, 3.676, 16.517], [7.868, 4.365, 10.99], [2.5, 8.381, 8.148], [2.096, 2.129, 6.484], [8.59, 2.023, 6.285], [3.39, 8.576, 11.237], [5.71, 4.23, 5.511], [5.738, 3.947, 8.776], [8.484, 7.104, 12.198], [8.87, 4.942, 9.856], [7.594, 1.391, 10.952], [3.133, 5.179, 11.235], [1.685, 7.072, 7.613], [0.053, 6.23, 5.874], [9.991, 10.393, 6.001], [1.025, 9.971, 6.227], [3.246, 4.938, 14.357], [6.66, 10.376, 8.463], [6.28, 5.552, 6.299], [3.852, 8.416, 7.267], [5.303, 1.534, 5.21], [3.381, 3.003, 6.058], [5.571, 2.79, 7.637], [1.128, 8.597, 5.398], [9.715, 3.566, 14.52], [5.718, 0.02, 5.658], [2.946, 6.941, 5.307], [1.1, 0.064, 20.364], [6.461, 1.182, 19.818], [6.351, 9.194, 22.096], [4.491, 7.956, 19.694], [1.742, 6.947, 14.543], [6.348, 3.947, 22.097], [5.952, 3.045, 19.395], [8.101, 3.621, 23.908], [8.101, 8.872, 23.909], [4.599, 5.062, 22.391], [3.107, 3.028, 19.116], [9.707, 4.806, 18.414], [9.87, 0.996, 19.785], [9.849, 9.195, 22.093], [1.107, 1.179, 23.856], [8.099, 10.31, 22.383], [7.797, 3.908, 18.792], [1.278, 4.104, 18.444], [4.57, 4.094, 18.119], [9.853, 1.221, 21.902], [4.601, 1.179, 23.855], [2.847, 3.948, 22.098], [6.283, 1.104, 11.868], [8.041, 7.685, 19.772], [4.601, 10.309, 22.384], [8.322, 2.292, 19.774], [1.098, 3.619, 23.916], [8.066, 9.458, 16.259], [4.604, 5.71, 16.538], [6.35, 6.471, 21.906], [2.849, 7.725, 23.487], [8.104, 10.365, 20.235], [2.849, 2.472, 23.483], [2.646, 6.057, 16.216], [9.85, 2.475, 23.484], [0.728, 2.268, 19.02], [1.011, 8.961, 17.741], [1.095, 8.872, 23.91], [1.1, 5.06, 22.39], [9.82, 6.574, 19.669], [1.142, 7.773, 19.682], [2.852, 1.225, 21.895], [0.673, 9.182, 15.789], [2.859, 6.76, 19.82], [4.596, 3.619, 23.911], [6.228, 6.704, 19.683], [4.565, 9.368, 18.087], [9.853, 3.944, 22.097], [8.093, 1.182, 23.853], [1.09, 5.209, 20.187], [1.106, 6.432, 23.859], [1.098, 10.311, 22.382], [2.826, 5.447, 18.292], [2.854, 6.475, 21.903], [2.848, 9.2, 22.101], [9.849, 6.471, 21.906], [8.102, 6.431, 23.861], [8.04, 5.274, 20.296], [2.672, 1.185, 19.728], [6.348, 1.222, 21.897], [4.601, 8.869, 23.909], [6.351, 7.723, 23.488], [5.351, 2.666, 17.008], [8.367, 6.386, 16.254], [9.85, 7.727, 23.485], [6.361, 10.397, 18.29], [4.543, 0.326, 20.113], [6.348, 2.474, 23.481], [8.102, 5.061, 22.388], [4.6, 6.428, 23.865], [2.674, 10.306, 18.253], [4.612, 5.391, 20.201], [9.906, 10.296, 18.212], [9.328, 4.721, 16.086], [2.272, 5.869, 12.835], [6.081, 7.785, 14.699], [6.529, 0.967, 14.527], [6.385, 9.629, 15.332], [4.64, 9.796, 16.197], [6.44, 2.749, 15.437], [0.716, 4.684, 12.747], [6.402, 5.294, 18.187], [0.542, 8.534, 13.967], [6.858, 4.607, 14.984], [6.408, 6.381, 16.075], [9.853, 7.744, 17.996], [2.316, 7.807, 12.226], [7.895, 5.531, 12.156], [0.847, 5.079, 16.585], [6.227, 7.848, 17.792], [8.148, 3.235, 16.884], [2.703, 7.803, 17.364], [8.874, 0.434, 11.256], [4.508, 1.262, 12.572], [3.705, 10.031, 11.922], [8.158, 9.083, 18.182]]}, "structure_after_r2SCAN": {"cell_angstrom": [10.5, 10.5, 29.0], "elements": "O Si O Si O O O O O O Si O Si O O O O Si O Si O O O Si O O Si O O O O Si Si Si O O Si O Si O O O O O O O Si Si Si O Si O Si Si O Si O O O O Si O Si Si O O O O O O Si O O Hf O O O O O O O Hf O O Hf O O Hf Hf Hf Hf O O O O O Hf O O O O O Hf O Hf Hf Hf O Hf O Hf Hf O O O Hf O Hf Hf O O O O Hf O O O O O O Hf O O Hf O O Hf O O Hf Hf O O O O Zr Sn O O Sn O Sn O O Zr O Sn O O O O O O O O Zr O Zr", "tags": "100011000101101101011011100110011111000111001110001001111000010000000100112112122211122211122211212112212121122112112112212212222112221121122211111111111111111111111111", "positions_angstrom": [[1.581, 3.216, 10.033], [8.499, 0.38, 6.307], [6.005, 5.307, 7.9], [9.253, 5.872, 6.842], [4.118, 2.182, 14.22], [6.479, 4.026, 10.175], [2.183, 1.842, 8.088], [8.112, 10.235, 7.751], [0.698, 2.908, 6.168], [6.228, 9.247, 9.552], [9.8, 2.844, 7.015], [9.338, 7.248, 10.848], [1.018, 1.912, 9.212], [5.594, 0.103, 7.281], [3.686, 2.31, 11.315], [8.206, 2.778, 11.35], [1.512, 9.627, 7.757], [6.263, 7.979, 10.576], [10.091, 1.973, 8.351], [8.631, 6.506, 9.587], [4.147, 3.939, 9.246], [7.318, 10.379, 5.295], [6.929, 1.205, 9.415], [2.813, 2.988, 14.774], [7.137, 8.083, 11.973], [7.854, 5.862, 6.01], [1.434, 7.113, 5.993], [1.49, 2.395, 14.098], [2.721, 8.465, 9.732], [1.994, 0.681, 5.728], [9.397, 4.352, 7.381], [0.193, 3.024, 13.301], [10.378, 0.465, 11.514], [3.136, 3.592, 10.445], [-0.039, 1.898, 12.21], [4.762, 7.602, 11.025], [5.011, 2.874, 6.092], [5.503, 6.865, 5.792], [4.252, 7.87, 5.8], [7.042, 6.834, 9.744], [0.352, 9.806, 12.529], [0.832, 0.632, 10.194], [9.069, 6.907, 8.106], [4.816, 9.271, 5.084], [9.284, 7.373, 13.47], [2.576, 3.155, 16.37], [7.872, 4.298, 10.961], [2.5, 8.381, 8.148], [2.096, 2.129, 6.484], [8.59, 2.023, 6.285], [3.332, 8.359, 11.229], [5.71, 4.23, 5.511], [5.738, 3.947, 8.776], [8.386, 7.022, 12.19], [8.87, 4.921, 9.848], [7.586, 1.325, 10.904], [3.148, 4.941, 11.334], [1.685, 7.072, 7.613], [0.053, 6.23, 5.874], [9.991, 10.393, 6.001], [1.025, 9.971, 6.227], [2.945, 4.563, 14.303], [6.66, 10.376, 8.463], [6.28, 5.552, 6.299], [3.852, 8.416, 7.267], [5.303, 1.534, 5.21], [3.381, 3.003, 6.058], [5.571, 2.79, 7.637], [1.128, 8.597, 5.398], [9.424, 3.192, 14.273], [5.718, 0.02, 5.658], [2.946, 6.941, 5.307], [0.61, -0.6, 20.118], [5.969, 0.556, 19.611], [5.854, 8.545, 21.884], [4.065, 7.346, 19.543], [1.528, 6.632, 14.48], [5.851, 3.298, 21.885], [5.494, 2.441, 19.248], [7.604, 2.972, 23.696], [7.603, 8.223, 23.696], [4.101, 4.412, 22.178], [2.619, 2.42, 18.93], [9.216, 4.204, 18.174], [9.38, 0.378, 19.578], [9.352, 8.546, 21.88], [0.61, 0.53, 23.643], [7.602, 9.661, 22.17], [7.345, 3.27, 18.601], [0.8, 3.489, 18.238], [4.109, 3.51, 17.997], [9.355, 0.571, 21.689], [4.104, 0.53, 23.643], [2.35, 3.299, 21.886], [6.336, 1.042, 11.889], [7.576, 7.056, 19.562], [4.104, 9.66, 22.171], [7.837, 1.657, 19.587], [0.601, 2.97, 23.703], [7.542, 8.902, 16.041], [4.168, 5.177, 16.488], [5.853, 5.822, 21.694], [2.352, 7.076, 23.275], [7.612, 9.727, 20.016], [2.352, 1.823, 23.27], [2.208, 5.541, 16.125], [9.353, 1.825, 23.271], [0.25, 1.644, 18.82], [0.551, 8.455, 17.689], [0.598, 8.223, 23.697], [0.602, 4.41, 22.178], [9.355, 5.96, 19.469], [0.641, 7.147, 19.59], [2.355, 0.576, 21.683], [0.438, 8.816, 15.747], [2.394, 6.189, 19.61], [4.098, 2.97, 23.699], [5.778, 6.08, 19.491], [4.083, 8.737, 17.906], [9.356, 3.295, 21.884], [7.596, 0.533, 23.64], [0.57, 4.563, 19.98], [0.609, 5.782, 23.647], [0.601, 9.662, 22.17], [2.332, 4.834, 18.149], [2.357, 5.826, 21.691], [2.351, 8.55, 21.888], [9.352, 5.822, 21.693], [7.604, 5.782, 23.649], [7.575, 4.628, 20.096], [2.189, 0.588, 19.538], [5.851, 0.572, 21.684], [4.104, 8.22, 23.696], [5.854, 7.074, 23.275], [4.924, 2.08, 16.882], [7.926, 5.862, 16.057], [9.353, 7.078, 23.272], [5.865, 9.791, 18.072], [4.056, -0.297, 19.925], [5.851, 1.825, 23.268], [7.604, 4.412, 22.176], [4.103, 5.779, 23.653], [2.246, 9.756, 18.049], [4.14, 4.764, 19.974], [9.39, 9.716, 17.988], [8.855, 4.171, 15.888], [2.09, 5.612, 12.785], [5.631, 7.127, 14.463], [5.923, 0.369, 14.383], [5.872, 8.978, 15.078], [4.145, 9.055, 15.99], [6.064, 2.152, 15.357], [0.493, 4.483, 12.661], [5.997, 4.674, 17.993], [0.472, 8.326, 13.876], [6.527, 4.01, 14.892], [5.964, 5.784, 15.901], [9.422, 7.171, 17.818], [2.259, 7.563, 12.202], [7.847, 5.443, 12.146], [0.408, 4.546, 16.399], [5.784, 7.228, 17.605], [7.75, 2.56, 16.675], [2.274, 7.221, 17.417], [8.809, 0.268, 11.078], [4.503, 1.005, 12.488], [3.665, 9.777, 11.969], [7.677, 8.458, 17.949]]}, "run_times": ["melt and quench of 2 cells with the learned potential PET-MAD, 64 runs (168 atoms): 2,034 to 7,077 s each on 4 vCPUs (AMD EPYC, Intel Xeon).", "r²SCAN relaxation, 127 runs (168 atoms): 129 to 1,223 s each on 16 vCPUs (AMD EPYC, Intel Xeon).", "HSE06 single point, 4 runs (168 atoms): 592 to 696 s each on 16 vCPUs (AMD EPYC, Intel Xeon)."]}